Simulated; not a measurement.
{"formula": "Zr3CS3", "space_group": "P2_1/m", "property": "relaxed structure and formation energy", "method": {"name": "r²SCAN", "program": "dft", "known_error": "On compounds other than oxides and halides in our tests, it missed measured formation enthalpies by 0.06 eV per atom and volumes by 1.6% on average. Its competing phases and elements may have used any of our builds. Put on one zero, their energies agreed within 0.13 meV per atom in nine of ten, but about one magnetic run in fifty ended in another state."}, "notes": ["A learned potential took the relaxation's first steps, and DFT finished it. No distortion of lower symmetry was looked for, except any that an order of spins or orbitals brings, so the crystal may be unstable against one.", "The hull is built from a list of measured and predicted phases of these elements, in the same method. Most of those were relaxed by a learned potential and then loosely by DFT, which in a few left the potential's cell as it was.", "In our tests the cohesive energies of 22 transition metals missed by 0.4 eV per atom on average, and a compound carries its elements' errors in proportion.", "The states at the Fermi level are averaged over about 0.1 eV.", "A label such as Zr1 counts that element's sites, in the structure's order.", "Our list of phases has no other structure of this formula, so none was compared."], "structure": {"cell": {"a": 7.243, "b": 3.526, "c": 10.055, "beta": 91.32}, "sites": [["Zr", "2e", 0.1, 0.25, 0.3876], ["Zr", "2e", 0.1249, 0.25, 0.8548], ["Zr", "2e", 0.6651, 0.25, 0.3749], ["C", "2e", 0.1241, 0.25, 0.6262], ["S", "2e", 0.1312, 0.25, 0.1267], ["S", "2e", 0.6223, 0.25, 0.6294], ["S", "2e", 0.626, 0.25, 0.1256]], "relaxed_in": "r²SCAN", "before_relaxation": {"source": "a calculated one from the Alexandria database", "space_group": "P2_1/m", "cell": {"a": 7.277, "b": 3.529, "c": 10.081, "beta": 90.99}, "sites": [["Zr", "2e", 0.101, 0.25, 0.387], ["Zr", "2e", 0.1219, 0.25, 0.8539], ["Zr", "2e", 0.6661, 0.25, 0.3759], ["C", "2e", 0.1219, 0.25, 0.6246], ["S", "2e", 0.1347, 0.25, 0.126], ["S", "2e", 0.6215, 0.25, 0.6309], ["S", "2e", 0.6276, 0.25, 0.1261]]}}, "values": {"formation_energy_eV_per_atom": -1.652, "energy_above_hull_meV_per_atom": 13, "cohesive_energy_eV_per_atom": 6.44, "band_gap_eV": 0.0, "states_at_fermi_level_per_eV_per_atom": 0.22, "unenhanced_sommerfeld_coefficient_mJ_per_K2_per_mol_of_atoms": 0.52, "density_g_per_cm3": 4.94, "volume_Å3_per_atom": 18.34, "magnetic_order": "none", "dimensions_of_bonding": 3, "is_polar": false, "nearest_neighbours_Å": {"Zr–C": 2.3, "Zr–S": 2.52}, "neighbours": {"Zr1": "3 C at 2.40 Å, 3 S (1 at 2.64 and 2 at 2.68 Å) and 3 Zr (1 at 3.15 and 2 at 3.23 Å) [ZrC₃S₃ octahedron, angles 82 to 95°]", "Zr2": "1 C at 2.30 Å and 5 S (2 at 2.53, 2 at 2.57 and 1 at 2.73 Å) [ZrCS₅ octahedron, angles 86 to 95°]", "Zr3": "2 C at 2.33 Å, 4 S (1 at 2.52, 1 at 2.58 and 2 at 2.73 Å) and 1 Zr at 3.15 Å [ZrC₂S₄ octahedron, angles 81 to 98°]", "C": "6 Zr (1 at 2.30, 2 at 2.33 and 3 at 2.40 Å)", "S1": "4 Zr (2 at 2.57, 1 at 2.64 and 1 at 2.73 Å)", "S2": "5 Zr (1 at 2.58, 2 at 2.68 and 2 at 2.73 Å)", "S3": "3 Zr (1 at 2.52 and 2 at 2.53 Å)"}, "lowest_mixture_of_other_formulas": [{"formula": "Zr2S3", "space_group": "C2/m", "share_of_atoms": 0.536, "formation_energy_eV_per_atom": -1.866, "structure_is_by_analogy": true}, {"formula": "Zr2CS", "space_group": "P6_3/mmc", "share_of_atoms": 0.429, "formation_energy_eV_per_atom": -1.552, "structure_is_from": "the Materials Project"}, {"formula": "C", "share_of_atoms": 0.036}], "energy_above_that_mixture_meV_per_atom": 13}, "notes_on_the_results": {"notes": ["Through its 3 C and 3 S, Zr1 shares edges with 10 Zr, and corners with 6 Zr (Zr–C/S–Zr 174 to 176°). Through its 1 C and 5 S, Zr2 shares edges with 8 Zr, and corners with 2 Zr (Zr–C/S–Zr 174 to 176°). Through its 2 C and 4 S, Zr3 shares edges with 10 Zr, and corners with 4 Zr (Zr–C/S–Zr 175 to 176°).", "The formation energy is relative to ω-Zr (lower in r²SCAN than its usual form), graphite and orthorhombic S₈.", "No lower state came from starting with parallel spins.", "It has no gap, as the valence and conduction bands overlap, by at least 0.32 eV."]}, "run_times": {"relaxation_and_ground_state": ["The learned potential PET-MAD, first guess at the structure, which DFT may not use (14 atoms): 11 s on 4 vCPUs (AMD EPYC).", "r²SCAN single point, 2 runs (14 atoms): 14 s (120 k-points, light settings) and 20 s (40 k-points, spin-polarised) on 4 vCPUs (AMD EPYC).", "r²SCAN single point, 3 runs (14 atoms): from 10 s (120 k-points, spin-polarised, light settings) to 11 s (336 k-points) on 16 vCPUs (AMD EPYC), summing to 32 s.", "r²SCAN relaxation (14 atoms, 144 k-points, 6 steps): 14 s on 16 vCPUs (AMD EPYC).", "r²SCAN single point with band energies, 3 runs (14 atoms, 168 k-points): from 11 s (bands at 51 k-points) to 19 s (bands at 260 k-points) on 16 vCPUs (AMD EPYC), summing to 45 s.", "Together these used 27 vCPU-minutes."]}}